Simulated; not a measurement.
{"formula": "Cs2RbNiBr6", "space_group": "P-3m1", "property": "magnetic ground state among collinear orders", "method": {"name": "r²SCAN+U+rVV10 (U = 2.4 eV on Ni)", "program": "dft", "known_error": "On oxides and halides with a U in our tests, it told rightly whether a magnet has a net moment or is an antiferromagnet in 158 of 184, missed measured ordered moments by 0.3 μB on average, and gave an order to 10 of 11 that really have none. Its competing phases and elements may have used any of our builds. Put on one zero, their energies agreed within 0.13 meV per atom in nine of ten, but about one magnetic run in fifty ended in another state."}, "notes": ["The moments are spins alone, and a site's is that within a sphere whose radius is about 0.4 of its atom's shortest bond.", "The polarisation is averaged over about 0.1 eV."], "caution": "Some of these results are doubtful; see the notes after them.", "structure": {"cell": {"a": 7.406, "c": 8.216}, "sites": [["Cs", "2d", "1/3", "2/3", 0.3324], ["Rb", "1a", 0, 0, 0], ["Ni", "1b", 0, 0, 0.5], ["Br", "6i", 0.1611, 0.8389, 0.6798]], "relaxed_in": "r²SCAN+U+rVV10 (U = 2.4 eV on Ni)", "starting_structure": "a calculated one from the Alexandria database"}, "values": {"magnetic_order": "ferromagnetic", "kind_of_order_is_decided_in_this_method": false, "net_moment_μB_per_formula_unit": 1.0, "magnetisation_T": 0.03, "site_moments_μB": {"Ni": 1.45, "Br": -0.06}, "spin_polarisation_at_fermi_level_percent": 100, "whole_band_gap_of_the_insulating_spin_eV": 2.46, "list_of_orders": [{"order": "parallel spins", "energy_meV_per_magnetic_atom": 0}, {"order": "spins opposed in none of the Ni–Ni pairs at 7.41 Å and all at 8.22 Å", "energy_meV_per_magnetic_atom": 0.0}, {"order": "spins opposed in 1/3 of the Ni–Ni pairs at 7.41 Å and all at 8.22 Å", "energy_meV_per_magnetic_atom": 35}, {"order": "spins opposed in 2/3 of the Ni–Ni pairs at 7.41 Å and all at 8.22 Å", "energy_meV_per_magnetic_atom": 71}]}, "ground_state": {"method": "r²SCAN+U+rVV10", "program": "dft", "energy_above_hull_meV_per_atom": 115}, "notes_on_the_results": {"notes": ["By their coarse meshes of k-points, the list's energies can be several meV off.", "The magnetic order is undecided, since the lowest states are too close to rank with confidence. One of them has opposed spins and no net moment, and the values are for another.", "This is the lowest state found from eight collinear starts. The list's distances and energies, per Ni, are from rougher runs with fewer k-points, on the structure relaxed from parallel spins. With the full k-points, and relaxed only where that promised a gain, the best other state lies within 0.1 meV per Ni of it. The list leaves out further states, from +71 up.", "The electrons with a U may settle in several states, and this is the lowest that a search found in this cell.", "It is a half-metal, with its gap in the minority spin.", "The crystal comes out as a metal with its U, which suits insulators: a U favours moments, and an order of charges or orbitals that would open a gap can be missed."]}}